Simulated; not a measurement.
{"formula": "Ca2RhPt2", "space_group": "Immm", "property": "Bader charges", "method": {"name": "r²SCAN, with Bader's analysis of the density", "program": "our DFT code", "known_error": "In our tests on over 100 crystals, our DFT code's and VASP's mean charges of an element differed by 0.01 e in the median, and by about 0.3 e at most, in perchlorates, where our DFT code's match a calculation with all the electrons."}, "notes": ["A Bader charge is not an oxidation state: in a salt it's usually smaller, and in an alloy it also counts how the atoms share the space.", "Our own script averages the atoms' charges, and gives any maximum of the density on a bond between two like atoms of a non-metal or metalloid to those atoms.", "Electrons between the atoms, as in an electride, count as an atom's unless the density has a maximum there.", "The values leave out spin–orbit coupling."], "structure": {"cell": {"a": 4.504, "b": 5.294, "c": 8.667}, "sites": [["Ca", "4i", 0, 0, 0.3025], ["Rh", "2b", 0, 0.5, 0.5], ["Pt", "4g", 0, 0.2545, 0]], "relaxed_in": "r²SCAN", "starting_structure": "a calculated one from the Alexandria database"}, "values": {"mean_charges_e": {"Ca": 1.4, "Rh": -0.64, "Pt": -1.08}, "mean_basin_volumes_Å3": {"Ca": 13.5, "Rh": 24.6, "Pt": 25.9}}, "ground_state": {"method": "r²SCAN", "program": "our DFT code", "energy_above_hull_meV_per_atom": 48, "magnetic_order": "none"}, "run_times": {"this_property": ["Our DFT code, r²SCAN single point with Bader charges (5 atoms, 864 k-points): 16 s on 4 vCPUs (AMD EPYC)."]}}